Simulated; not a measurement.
{"formula": "MgHfWO6", "space_group": "P4_2nm", "property": "large polarons", "method": {"name": "r²SCAN, by Fröhlich's model and Feynman's solution of it, from the band masses, the Born charges and the vibrations at Γ", "program": "dft", "known_error": "In our tests on six simple semiconductors and halides, the electrons' coupling lay within 20% of the value that follows from measurements in five (listed by Devreese, arXiv:cond-mat/0004497) and was half of it in CuCl (whose measured phonon we took from memory), and holes, edges of d or f bands and compounds of Pb, Bi or Po weren't tested."}, "notes": ["Spin–orbit coupling is left out. Where an edge is made of the levels of Hf or W, other than s levels, it can change that carrier's mass severalfold, and the other values change with the mass.", "Masses are in electron masses, at the polar phonons' energy from each band edge, and α is the Fröhlich coupling. The model leaves out short-range forces, which can trap a carrier whatever its α.", "Here k is in the reciprocal vectors of the cell that is given.", "The remaining notes are on the crystal's structure and ground state.", "The gap in r²SCAN is typically 20 to 30% too narrow, by our tests."], "caution": "Some of these results are doubtful; see the notes after them.", "values": {"electron_frohlich_coupling": 3.46, "electron_polaron_binding_meV": 301, "electron_polaron_mass_m_e": 4.9, "hole_frohlich_coupling": 3.31, "hole_polaron_binding_meV": 289, "hole_polaron_mass_m_e": 4.3, "mean_longitudinal_polar_phonon_meV": 83}, "structure": {"cell": {"a": 4.739, "c": 9.233}, "sites": [["Mg", "2a", 0, 0, 0], ["Hf", "2a", 0, 0, 0.3316], ["W", "2a", 0, 0, 0.6671], ["O", "4c", 0.1904, 0.1904, 0.5132], ["O", "4c", 0.1922, 0.1922, 0.8213], ["O", "4c", 0.2121, 0.2121, 0.17]], "relaxed_in": "r²SCAN", "starting_structure": "a calculated one from the Alexandria database"}, "ground_state": {"method": "r²SCAN", "program": "dft", "energy_above_hull_meV_per_atom": 66, "magnetic_order": "none"}, "notes_on_the_results": {"notes": ["ε∞ is 4.74 and ε₀ is 28.1, and 1/ε∞ − 1/ε₀, as a mean over directions, is 0.176. The longitudinal polar modes that screen most lie between 50 and 100 meV.", "Electrons, at a point near k = (0.19, 0, 0): the conductivity mass is 2.0, and α uses ⟨√m⟩² = 2.3. Summed over the polar modes, α is 3.46, and with a mean phonon of 83 meV the length √(ħ/2mω) is 4.5 Å. The polaron is bound by 301 meV, and its mass is 4.9. With the band's anisotropy, the coupling is taken to add to the polaron's mass as α = 3.90 would in a round band. By direction and band, the masses run from about 1.2 to 4.5 or more, so one mass stands for them only roughly. So heavy a carrier, with so short a length, may really be a small polaron, which this model doesn't describe.", "Holes, at Γ: the conductivity mass is 2.1, and α uses ⟨√m⟩² = 2.1. Summed over the polar modes, α is 3.31, and with a mean phonon of 83 meV the length √(ħ/2mω) is 4.7 Å. The polaron is bound by 289 meV, and its mass is 4.3. So heavy a carrier, with so short a length, may really be a small polaron, which this model doesn't describe."]}, "run_times": {"this_property": ["r²SCAN DFPT Γ-point phonons, permittivity and Born charges with their ground state (18 atoms, 64 k-points, further k-points of its own for the field's response): 38 s on 16 vCPUs (AMD EPYC).", "r²SCAN single point with band energies (18 atoms, 75 k-points, bands at 99 k-points): 15 s on 16 vCPUs (AMD EPYC).", "r²SCAN single point with band energies, 3 runs (18 atoms, 75 k-points): from 9 s (bands at 11 k-points) to 34 s (bands at 49 k-points) on 4 vCPUs (AMD EPYC), summing to 54 s.", "Together these used 18 vCPU-minutes."]}}